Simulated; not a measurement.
{"material": "amorphous Al₅₇Si₃₆Mg₇ oxide", "nominal_atomic_percent": {"Al": 21.55, "Mg": 2.65, "O": 62.19, "Si": 13.61}, "how_its_cells_were_made": "The learned potential PET-MAD-S 1.6 cooled 6 melts of about 102 atoms (starting temperature 3700 to 4300 K) at 81 to 94 K/ps, with its pressure corrected to DFT's, to 45% of their starting temperature, and then to 300 K in a few ps. VASP, in r²SCAN+rVV10 without spin, then relaxed each glass's atoms and volume at 0 K. Springs kept the hot anions from pairing. So fast a quench leaves more disorder than a real glass has, and the composition may really crystallise or unmix.", "cell": "Number 6 of 6. One cell's values scatter about the glass's.", "atoms_in_the_cell": {"Al": 22, "Mg": 2, "O": 63, "Si": 14}, "structure": {"method": "A learned potential's quench, last relaxed in r²SCAN+rVV10 by our DFT code.", "cubic_cell_side_angstrom": 10.679, "positions_angstrom": {"Al": [[6.49, 10.2, 6.28], [5.33, 6.2, 10.59], [4.84, 5.08, 5.56], [2.99, 7.71, 9.04], [9.44, 6.03, 3.57], [8.03, 10.49, 8.86], [5.66, 10.13, 1.97], [1.48, 10.15, 5.39], [4.85, 0.97, 8.11], [1.81, 5.0, 6.0], [6.29, 7.83, 8.47], [10.62, 9.56, 7.84], [7.48, 1.47, 3.96], [10.22, 1.04, 2.24], [2.44, 2.1, 1.52], [2.97, 2.53, 5.73], [0.9, 2.73, 10.18], [9.22, 7.97, 9.89], [9.87, 6.49, 6.81], [4.15, 6.01, 2.69], [1.55, 1.19, 7.7], [4.09, 3.85, 0.37]], "Mg": [[0.86, 10.4, 10.63], [3.78, 8.74, 3.09]], "O": [[1.43, 3.46, 5.19], [7.93, 6.48, 2.9], [10.68, 1.81, 3.7], [3.41, 4.32, 6.23], [6.84, 6.24, 8.15], [9.24, 7.99, 0.94], [6.13, 0.82, 1.11], [7.5, 3.73, 8.42], [10.36, 9.25, 9.5], [4.44, 9.21, 1.05], [5.34, 7.23, 2.86], [3.08, 7.97, 7.32], [5.64, 8.63, 7.03], [10.26, 4.5, 3.54], [6.96, 9.02, 2.22], [0.29, 4.21, 9.57], [6.68, 0.3, 7.9], [4.75, 7.37, 9.4], [8.78, 5.18, 6.7], [0.11, 7.25, 2.77], [0.29, 1.79, 6.62], [7.74, 8.69, 9.11], [2.39, 9.01, 10.12], [6.71, 6.84, 0.63], [10.1, 8.27, 6.82], [6.28, 0.29, 4.57], [4.64, 4.65, 3.74], [9.33, 0.14, 7.63], [2.58, 3.11, 0.01], [1.94, 3.25, 2.75], [4.27, 10.53, 9.32], [9.92, 6.59, 8.95], [8.42, 0.53, 10.39], [2.66, 0.73, 5.02], [5.36, 2.27, 9.17], [0.94, 1.24, 9.29], [4.08, 5.52, 1.02], [3.08, 1.94, 7.42], [0.01, 10.03, 1.8], [0.72, 5.55, 7.27], [4.31, 2.82, 1.84], [8.43, 1.26, 2.27], [6.57, 2.83, 3.34], [6.28, 4.49, 6.2], [7.4, 2.88, 0.21], [4.35, 10.65, 3.12], [10.32, 10.26, 5.37], [5.49, 4.49, 10.09], [1.61, 8.85, 4.23], [2.76, 7.06, 2.83], [1.95, 6.36, 9.43], [9.19, 9.03, 3.6], [1.45, 6.24, 4.88], [1.47, 10.15, 7.2], [4.35, 2.23, 4.55], [9.49, 7.02, 5.05], [7.89, 9.22, 5.86], [8.48, 1.56, 5.39], [4.84, 0.44, 6.4], [4.5, 6.74, 5.49], [2.68, 0.47, 0.83], [4.1, 9.22, 5.05], [0.49, 1.89, 1.03]], "Si": [[4.41, 0.33, 4.76], [0.66, 3.29, 3.73], [3.55, 10.04, 10.66], [0.6, 5.64, 8.96], [6.51, 3.28, 9.58], [4.27, 8.13, 6.25], [9.69, 0.94, 6.19], [7.58, 1.37, 0.8], [5.01, 3.08, 3.3], [7.34, 4.94, 7.33], [9.27, 8.73, 5.25], [9.91, 8.64, 2.22], [6.84, 7.41, 2.16], [1.47, 7.32, 3.75]]}}, "density": {"method": "The volume that VASP's r²SCAN+rVV10 gave after the learned potential's quench.", "known_error": "It was 4% from the measured density (root mean square) in 45 oxide glasses and dense films.", "g_per_cm3": 2.79}, "thermal_conductivity": {"method": "Calculated by the harmonic theory of Allen and Feldman, in r²SCAN+rVV10 without spin, by our plane-wave PAW DFT code. That relaxed the cell's atoms again at its volume, to 0.003 eV/Å, and found its force constants by perturbation theory, at 500 eV and Γ. They were interpolated to 4×4×4 wavevectors, with the long-ranged forces of the Born charges. A mode's diffusivity sums its couplings to the others by the heat flux, and we gave that sum's delta function a Gaussian's standard deviation of 1.5 meV, which is four spacings of the lower half of the modes. The modes have Bose–Einstein statistics, and the structure is frozen at every temperature. Anharmonicity, the long free paths of sound waves, any electrons' heat and a film's interfaces are left out.", "known_error": "It usually reads low, and it failed its check on films. For about 55 bulk oxide glasses at room temperature, it gave a median 0.8 of the measured value, and 0.65 to 1.1 for eight in ten. About a quarter of those were measured as diffusivities, which we multiplied by our own heat capacities. For 19 oxide and nitride films the median was 0.8 too, but that range was 0.5 to 1.6, and it predicted the changes between one laboratory's films no better than assuming none. In–Zn and In–Ga–Zn oxides read 0.45 to 0.75, and no oxide of Hf or Zr could be checked. Other temperatures are nearly unchecked, and the cold values can be much lower still, as Si₃N₄'s was at 100 K.", "at_300_k_w_per_m_k": 1.14, "along_x_y_and_z_at_300_k_w_per_m_k": [1.11, 1.15, 1.16], "by_temperature_w_per_m_k": {"100 K": 0.487, "150 K": 0.732, "200 K": 0.912, "250 K": 1.04, "300 K": 1.14, "400 K": 1.27, "500 K": 1.35, "600 K": 1.39}}, "dielectric_response": {"method": "Perturbation theory in r²SCAN+rVV10 by our DFT code, on a shifted 2×2×2 mesh, with the ions' part from the harmonic modes at Γ. One soft mode can dominate that part in a cell.", "known_error": "These weren't themselves checked against measurements. In 356 oxide cells both constants were a median 2% above those of a method in VASP, whose static constant erred by about 25% against measured oxides. That one was 1.6 to 1.8 times too high for five of nine films with much La or Zr, and only 0.4 to 0.6 of the four highest measured constants, those of Nb₂O₅, SrTa₂O₆, LaLuO₃ and a bismuth borate.", "electronic_dielectric_constant": 2.55, "static_dielectric_constant": 6.43, "mean_born_charges_e": {"Al": 2.74, "Mg": 2.04, "O": -1.73, "Si": 3.21}}, "run_times": ["r²SCAN+rVV10 relaxation, perturbation theory with a field and Allen–Feldman sums in our DFT code (101 atoms): 376 s on 16 vCPUs (AMD EPYC)."]}